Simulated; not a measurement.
{"formula": "Ca5SeS4", "space_group": "C2/m", "property": "infrared spectrum", "method": {"name": "r²SCAN, from the harmonic vibrations at Γ and the Born charges", "program": "dft", "known_error": "In our tests of r²SCAN on 200 measured infrared and Raman lines of 41 crystals, half of the frequencies were within 1.6% and nine in ten within 7%, soft ones worst, but no intensity was compared with a measurement."}, "notes": ["By symmetry, the optical modes are 8Ag + 4Bg, seen in Raman spectra alone; and 5Au + 10Bu, seen in infrared spectra alone.", "Only a few kinds of bond are examined in naming a mode's motion, so it may also stretch others.", "The lines are at their harmonic, transverse frequencies. Stability away from Γ wasn't calculated. Intensities are areas, averaged over directions and for a mole of the formula as it's written. A relative one has the largest as 100, and is null where symmetry forbids the line. Brackets give the direction of the field that is absorbed. Only the main shares of the kinetic energy are given.", "The remaining notes are on the crystal's structure and ground state.", "The gap in r²SCAN is typically 20 to 30% too narrow, by our tests."], "caution": "Some of these results are doubtful; see the notes after them.", "structure": {"cell": {"a": 13.471, "b": 4.06, "c": 9.952, "beta": 119.5}, "sites": [["Ca", "2a", 0, 0, 0], ["Ca", "4i", 0.2022, 0, 0.805], ["Ca", "4i", 0.3968, 0, 0.6038], ["Se", "2c", 0, 0, 0.5], ["S", "4i", 0.2004, 0, 0.298], ["S", "4i", 0.4006, 0, 0.0993]], "relaxed_in": "r²SCAN", "starting_structure": "a calculated one from the Alexandria database"}, "values": {"infrared_active_lines": 15, "strongest_line_cm-1": 223, "its_intensity_km_per_mol": 1175, "total_intensity_km_per_mol": 4190, "highest_polar_longitudinal_frequency_cm-1": 338, "lines": [{"frequency_cm-1": 106, "symmetry": "Au (∥ b)", "relative_intensity": 0, "raman_active": false, "kinetic_energy": "Se 43%, Ca 41%, S 16%"}, {"frequency_cm-1": 121, "symmetry": "Bg", "relative_intensity": null, "raman_active": true, "kinetic_energy": "Ca 68%, S 32%"}, {"frequency_cm-1": 123, "symmetry": "Bu (⊥ b)", "relative_intensity": 0, "raman_active": false, "kinetic_energy": "Ca 46%, Se 38%, S 16%"}, {"frequency_cm-1": 137, "symmetry": "Bu (⊥ b)", "relative_intensity": 2, "raman_active": false, "kinetic_energy": "Se 46%, Ca 44%"}, {"frequency_cm-1": 140, "symmetry": "Ag", "relative_intensity": null, "raman_active": true, "kinetic_energy": "Ca 72%, S 28%"}, {"frequency_cm-1": 152, "symmetry": "Au (∥ b)", "relative_intensity": 1, "raman_active": false, "kinetic_energy": "Ca 80%"}, {"frequency_cm-1": 160, "symmetry": "Ag", "relative_intensity": null, "raman_active": true, "kinetic_energy": "Ca 83%, S 17%"}, {"frequency_cm-1": 164, "symmetry": "Bg", "relative_intensity": null, "raman_active": true, "kinetic_energy": "Ca 89%"}, {"frequency_cm-1": 172, "symmetry": "Au (∥ b)", "relative_intensity": 1, "raman_active": false, "kinetic_energy": "Ca 52%, Se 28%, S 20%", "motion": "stretches Ca–Se"}, {"frequency_cm-1": 177, "symmetry": "Bu (⊥ b)", "relative_intensity": 6, "raman_active": false, "kinetic_energy": "Ca 61%, Se 33%", "motion": "stretches Ca–Se and Ca–S"}, {"frequency_cm-1": 185, "symmetry": "Bu (⊥ b)", "relative_intensity": 4, "raman_active": false, "kinetic_energy": "Ca 58%, Se 30%", "motion": "stretches Ca–Se"}, {"frequency_cm-1": 199, "symmetry": "Bg", "relative_intensity": null, "raman_active": true, "kinetic_energy": "S 91%", "motion": "stretches Ca–S"}, {"frequency_cm-1": 205, "symmetry": "Ag", "relative_intensity": null, "raman_active": true, "kinetic_energy": "Ca 56%, S 44%"}, {"frequency_cm-1": 207, "symmetry": "Bu (⊥ b)", "relative_intensity": 13, "raman_active": false, "kinetic_energy": "Ca 55%, S 40%"}, {"frequency_cm-1": 214, "symmetry": "Ag", "relative_intensity": null, "raman_active": true, "kinetic_energy": "S 81%, Ca 19%", "motion": "stretches Ca–S"}, {"frequency_cm-1": 216, "symmetry": "Au (∥ b)", "relative_intensity": 16, "raman_active": false, "kinetic_energy": "S 63%, Ca 36%", "motion": "stretches Ca–S"}, {"frequency_cm-1": 219, "symmetry": "Bu (⊥ b)", "relative_intensity": 89, "raman_active": false, "kinetic_energy": "S 61%, Ca 37%", "motion": "stretches Ca–S"}, {"frequency_cm-1": 223, "symmetry": "Ag", "relative_intensity": null, "raman_active": true, "kinetic_energy": "S 68%, Ca 32%", "motion": "stretches Ca–S"}, {"frequency_cm-1": 223, "symmetry": "Bu (⊥ b)", "relative_intensity": 94, "raman_active": false, "kinetic_energy": "S 56%, Ca 44%", "motion": "stretches Ca–S"}, {"frequency_cm-1": 223, "symmetry": "Au (∥ b)", "relative_intensity": 100, "raman_active": false, "kinetic_energy": "S 57%, Ca 41%", "motion": "stretches Ca–S"}, {"frequency_cm-1": 223, "symmetry": "Bg", "relative_intensity": null, "raman_active": true, "kinetic_energy": "S 66%, Ca 34%", "motion": "stretches Ca–S"}, {"frequency_cm-1": 237, "symmetry": "Bu (⊥ b)", "relative_intensity": 13, "raman_active": false, "kinetic_energy": "S 56%, Ca 42%", "motion": "stretches Ca–S"}, {"frequency_cm-1": 244, "symmetry": "Ag", "relative_intensity": null, "raman_active": true, "kinetic_energy": "Ca 88%"}, {"frequency_cm-1": 251, "symmetry": "Bu (⊥ b)", "relative_intensity": 10, "raman_active": false, "kinetic_energy": "Ca 69%, S 29%"}, {"frequency_cm-1": 258, "symmetry": "Ag", "relative_intensity": null, "raman_active": true, "kinetic_energy": "S 89%", "motion": "stretches Ca–S"}, {"frequency_cm-1": 270, "symmetry": "Bu (⊥ b)", "relative_intensity": 7, "raman_active": false, "kinetic_energy": "S 50%, Ca 46%", "motion": "stretches Ca–S"}, {"frequency_cm-1": 280, "symmetry": "Ag", "relative_intensity": null, "raman_active": true, "kinetic_energy": "S 62%, Ca 38%", "motion": "stretches Ca–S"}]}, "ground_state": {"method": "r²SCAN", "program": "dft", "energy_above_hull_meV_per_atom": 6, "magnetic_order": "none"}, "notes_on_the_results": {"notes": ["The second strongest line, at 223 cm⁻¹, is 94% as strong as the strongest, so a small error could make them change places.", "The Born charges, as means over directions and each element's atoms, are 2.33 for Ca, −2.22 for Se and −2.36 for S."]}, "run_times": {"this_property": ["r²SCAN DFPT Γ-point phonons, permittivity and Born charges with their ground state (10 atoms, 48 k-points, further k-points of its own for the field's response): 38 s on 16 vCPUs (AMD EPYC)."]}}